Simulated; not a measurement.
{"material": "amorphous Hf₅₀Al₂₆Zr₁₅La₉ oxynitride with 31% N", "nominal_atomic_percent": {"Al": 10.08, "Hf": 19.38, "La": 3.49, "N": 18.98, "O": 42.26, "Zr": 5.81}, "how_its_cells_were_made": "The learned potential PET-MAD-S 1.6 cooled 6 melts of about 102 atoms (starting temperature 4100 to 4500 K) at 90 to 280 K/ps, with its pressure corrected to DFT's, to 45% of their starting temperature, and then to 300 K in a few ps. VASP, in r²SCAN+rVV10 without spin, then relaxed each glass's atoms and volume at 0 K. Springs kept the hot anions from pairing. So fast a quench leaves more disorder than a real glass has, and the composition may really crystallise or unmix.", "cell": "Number 5 of 6. One cell's values scatter about the glass's.", "atoms_in_the_cell": {"Al": 10, "Hf": 20, "La": 3, "N": 19, "O": 43, "Zr": 6}, "structure": {"method": "A learned potential's quench, last relaxed in r²SCAN+rVV10 by our DFT code.", "cubic_cell_side_angstrom": 10.799, "positions_angstrom": {"Al": [[8.34, 6.9, 0.23], [0.98, 0.71, 0.73], [9.03, 3.11, 8.94], [9.05, 4.15, 1.4], [10.45, 6.44, 2.03], [1.4, 9.24, 2.37], [8.59, 9.85, 0.42], [5.46, 6.06, 3.78], [9.35, 2.63, 5.69], [8.02, 6.45, 3.4]], "Hf": [[10.59, 6.05, 5.39], [10.45, 6.2, 8.78], [1.6, 8.4, 7.04], [6.73, 9.53, 2.81], [3.47, 5.43, 8.58], [7.24, 2.06, 0.76], [9.95, 9.03, 4.76], [0.47, 3.43, 3.46], [6.86, 3.21, 3.74], [3.1, 4.28, 4.94], [6.77, 0.37, 8.89], [1.43, 7.89, 10.71], [9.44, 0.75, 2.68], [3.99, 2.06, 2.7], [3.99, 10.21, 4.36], [4.15, 8.91, 8.98], [7.05, 0.29, 5.74], [1.16, 3.28, 7.55], [4.95, 6.8, 0.78], [6.36, 4.37, 9.69]], "La": [[1.66, 3.87, 0.39], [10.54, 0.26, 8.53], [3.45, 1.41, 9.11]], "N": [[5.1, 0.17, 2.72], [2.96, 1.13, 4.34], [7.65, 0.19, 1.49], [10.76, 4.6, 1.86], [9.65, 7.12, 3.81], [8.19, 3.79, 10.64], [3.12, 9.03, 2.99], [10.0, 2.38, 7.38], [7.55, 2.3, 5.4], [1.44, 5.37, 4.25], [7.02, 5.14, 4.33], [1.82, 9.87, 0.69], [1.85, 1.43, 7.41], [8.49, 2.69, 2.42], [5.85, 9.5, 5.01], [1.21, 7.42, 1.98], [8.38, 10.27, 4.13], [4.17, 6.32, 5.04], [3.55, 7.91, 10.6]], "O": [[5.5, 5.2, 7.95], [9.81, 4.19, 4.83], [3.28, 9.11, 5.96], [5.89, 2.31, 9.89], [3.5, 7.35, 7.73], [6.67, 6.24, 10.74], [8.06, 9.58, 9.57], [4.26, 6.02, 2.46], [8.3, 8.36, 1.25], [2.52, 9.8, 8.46], [2.62, 3.58, 9.08], [2.5, 3.46, 2.83], [9.51, 8.09, 6.52], [8.52, 6.92, 9.15], [1.38, 3.11, 5.45], [7.58, 3.8, 8.13], [6.92, 7.03, 6.49], [8.48, 5.82, 1.79], [3.2, 1.37, 0.93], [8.41, 1.42, 9.5], [0.23, 10.09, 3.36], [5.91, 8.83, 7.96], [5.78, 2.83, 1.92], [0.9, 6.37, 7.15], [0.41, 8.29, 8.88], [10.22, 6.77, 0.13], [10.11, 10.71, 0.71], [9.21, 5.52, 6.97], [5.57, 8.69, 1.28], [6.55, 7.41, 3.27], [4.82, 3.38, 4.25], [5.01, 10.49, 9.98], [0.43, 10.04, 6.31], [10.32, 1.66, 4.49], [1.0, 1.65, 10.06], [8.12, 10.43, 7.25], [5.74, 0.82, 7.3], [10.58, 4.21, 9.14], [2.93, 4.49, 6.88], [0.47, 1.8, 2.05], [1.73, 6.03, 9.72], [4.42, 5.06, 10.39], [1.09, 7.87, 5.06]], "Zr": [[1.33, 0.99, 5.49], [2.52, 7.06, 3.72], [7.29, 5.05, 6.57], [7.97, 8.31, 7.79], [5.04, 7.89, 6.15], [3.96, 10.01, 1.19]]}}, "density": {"method": "The volume that VASP's r²SCAN+rVV10 gave after the learned potential's quench.", "known_error": "It was 4% from the measured density (root mean square) in 45 oxide glasses and dense films.", "g_per_cm3": 7.59}, "thermal_conductivity": {"method": "Calculated by the harmonic theory of Allen and Feldman, in r²SCAN+rVV10 without spin, by our plane-wave PAW DFT code. That relaxed the cell's atoms again at its volume, to 0.003 eV/Å, and found its force constants by perturbation theory, at 500 eV and Γ. They were interpolated to 4×4×4 wavevectors, with the long-ranged forces of the Born charges. A mode's diffusivity sums its couplings to the others by the heat flux, and we gave that sum's delta function a Gaussian's standard deviation of 1.2 meV, which is four spacings of the lower half of the modes. The modes have Bose–Einstein statistics, and the structure is frozen at every temperature. Anharmonicity, the long free paths of sound waves, any electrons' heat and a film's interfaces are left out.", "known_error": "It usually reads low, and it failed its check on films. For about 55 bulk oxide glasses at room temperature, it gave a median 0.8 of the measured value, and 0.65 to 1.1 for eight in ten. About a quarter of those were measured as diffusivities, which we multiplied by our own heat capacities. For 19 oxide and nitride films the median was 0.8 too, but that range was 0.5 to 1.6, and it predicted the changes between one laboratory's films no better than assuming none. In–Zn and In–Ga–Zn oxides read 0.45 to 0.75, and no oxide of Hf or Zr could be checked. Other temperatures are nearly unchecked, and the cold values can be much lower still, as Si₃N₄'s was at 100 K.", "at_300_k_w_per_m_k": 0.807, "along_x_y_and_z_at_300_k_w_per_m_k": [0.801, 0.795, 0.823], "by_temperature_w_per_m_k": {"100 K": 0.372, "150 K": 0.528, "200 K": 0.65, "250 K": 0.74, "300 K": 0.807, "400 K": 0.891, "500 K": 0.938, "600 K": 0.967}}, "dielectric_response": {"method": "Perturbation theory in r²SCAN+rVV10 by our DFT code, on a shifted 2×2×2 mesh, with the ions' part from the harmonic modes at Γ. One soft mode can dominate that part in a cell.", "known_error": "These weren't themselves checked against measurements. In 356 oxide cells both constants were a median 2% above those of a method in VASP, whose static constant erred by about 25% against measured oxides. That one was 1.6 to 1.8 times too high for five of nine films with much La or Zr, and only 0.4 to 0.6 of the four highest measured constants, those of Nb₂O₅, SrTa₂O₆, LaLuO₃ and a bismuth borate.", "electronic_dielectric_constant": 4.96, "static_dielectric_constant": 20.5, "mean_born_charges_e": {"Al": 2.84, "Hf": 4.7, "La": 4.33, "N": -2.99, "O": -2.53, "Zr": 4.99}}, "notes_on_the_results": {"remarks": ["1 of the 6 melts showed Bragg peaks at first, and ended amorphous only when cooled again, faster."]}, "run_times": ["r²SCAN+rVV10 relaxation, perturbation theory with a field and Allen–Feldman sums in our DFT code (101 atoms): 684 s on 16 vCPUs (AMD EPYC)."]}